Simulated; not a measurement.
{"series": "Guests making the same hops into vacancies of amorphous Pd₈₀Si₂₀, in which only the guest changes", "guest": "Ti", "host": "amorphous Pd₈₀Si₂₀", "what": "One Ti atom on a site of Pd, hopping into a vacancy of that site's element beside it. A real glass needn't diffuse by vacancies, which can close up, above all when it's warm.", "method": "Plane-wave PAW DFT in our DFT code, in neutral cells at the host's own lattice, with a Gaussian smearing of 0.1 eV and no vibrational terms. r²SCAN relaxed the atoms to about 0.025 eV/Å, and ran climbing-image elastic bands to 0.06, at the one k-point (¼, ¼, ¼) and without the program's default test that a top has only one unstable direction. Its energies are single points with a search for lower electronic states, on a shifted 2×2×2 mesh, with a smooth cutoff centred on 510 eV, and are extrapolated to no smearing. PBEsol and RPBE have the same structures, scaled to the host's volume in that functional, with no relaxation or search of their own, so a very low barrier can come out negative. They start from r²SCAN's state, or for a foreign guest from V to Ni afresh, with a moment on it.", "search": "The learned potential PET-MAD-S 1.6 tried 24 random vacancies, each with up to three of its nearest like atoms. 17 stayed open at both ends of a hop with a barrier, and each took its easiest such hop. r²SCAN ran 12 of them for the host's own atom, and these are among those that it confirmed. So they aren't a fair sample of all its sites, and probably favour that atom over a guest. A guest starts from that atom's band. The potential also relaxed three bowed paths for it, and r²SCAN ran the lowest that went another way, if that was about as low. Other neighbours' hops, and the vacancy's way back round the guest, weren't tried.", "definitions": "The substitution energy is that of exchanging a host atom for the guest, with both elements as reservoirs. It and the binding count from any lower state to which the host relaxed once its atom was put back (host_settled_by_eV). A vacancy's formation energy is against its own element too. The binding is positive where the guest makes the vacancy cheaper to form. The barrier is the path's top over its start. The activation over the host's own atom is the guest's barrier, less that atom's on the same hop and less the binding. An element's reference is its crystal, relaxed in each functional: hexagonal close-packed Ti; face-centred cubic Pd (μB an atom: 0.4 in r²SCAN, 0.2 in PBEsol, 0.4 in RPBE, though the real metal is no magnet). A rate is (kT/h) exp(−barrier/kT), with that prefactor assumed, for a guest that is already at the start. It ignores the hop back, and so is no rate of diffusion. Neighbours lie within 0.45 Å of the sum of the two covalent radii. Charges and volumes are Bader's, and are null where the program warned of unstable basins at or beside the guest, and for Be, whose charges proved erratic. Moments are Hirshfeld's, and in a host that is otherwise no magnet a small one on the cell alone may be an artefact. atoms_near lists those within 3.6 Å of the guest, by their x, y and z from it in Å. band is at the one k-point, and gives each image's distance of the guest from its start in Å, and its energy in eV. Of the other bands, an unfinished one was usually stopped as too high, so its top is no saddle, and one to no well ends under 0.05 eV below its top. band's_warnings are the program's own codes. estimated_change_at_a_relaxed_volume_eV comes from the pressures and the bulk modulus, and isn't included in any value.", "lab_check": "This missed its check. In 16 cases in Pd–Cu–Si and Fe–Ni–B glasses, changes between guests in the main method's mean activation over the host's own atom were set against those in measured activation energies of diffusion (as tabulated by Faupel et al., Rev. Mod. Phys., 2003). They were off by a mean of 0.92 eV, or 105% of their measured size, and 20 of the 45 over 0.3 eV had the right sign. No barrier, binding, substitution energy or vacancy's energy was checked by itself.", "known_errors": "Sites differ, and one guest's barriers in one host scatter by a median 60% of their mean. A missed path leaves a barrier too high. Twice as many bowed paths from another seed moved 48 barriers by a mean of 0.000 eV (0.0% of their mean size). Going from the one k-point to the mesh moved 1309 barriers of voids and vacancies by a mean of 0.05 eV (5% of their mean size), and a 3×3×3 mesh then moved 16 voids' barriers by a mean of 0.02 eV (1% of their mean size). VASP's r²SCAN, on the same structures, differed from 23 barriers by a mean of 0.005 eV (0.5% of their mean size). The test of a top's order left 13 voids' barriers unchanged, 12 of them in metallic glasses. Three more, in trial cells of nitrides, gave no comparison, as the repeat found a lower start. No larger cell was tried.", "the_host": {"cells": "3 periodic cells with no surface, chosen from four or five for a low energy and no strong Bragg peak, though so small a cell can be partly ordered or demixed. Learned potentials quenched them from the melt (NEP89, under 1 GPa, at about 2 and 8 K/ps). The learned PET-MAD-S 1.6 annealed each briefly and kept whichever of 490 or more local disturbances, swaps of unlike atoms among them, lowered it, and r²SCAN relaxed it to about zero stress. Such a glass can still settle further, and a deposited film can be more porous, less pure or crystalline.", "atoms_in_a_cell": {"Pd": 80, "Si": 20}, "in_r²SCAN_without_spin": {"density_g_cm3": 10.2, "one_cell's_rough_bulk_modulus_GPa": 170, "states_at_the_Fermi_level_per_eV_and_atom": 0.42, "mean_Bader_charges_e": {"Pd": -0.27, "Si": 1.08}}}, "over_the_hops": {"on_Pd_sites": {"substitution_energy_eV": {"count": 4, "mean": {"r²SCAN": -0.87, "PBEsol": -0.96, "RPBE": -0.84}, "r²SCAN's_range": [-1.28, -0.28], "r²SCAN's_standard_error": 0.21, "methods'_agreement_beyond_0.05_eV": {"on_each_member's_sign": {"agree": 4, "disagree": 0}, "on_each_pair's_order": {"agree": 6, "disagree": 0}}}, "binding_to_the_vacancy_eV": {"count": 3, "mean": {"r²SCAN": -0.12, "PBEsol": -0.1, "RPBE": -0.14}, "r²SCAN's_range": [-0.17, -0.08], "r²SCAN's_standard_error": 0.03, "methods'_agreement_beyond_0.05_eV": {"on_each_member's_sign": {"agree": 3, "disagree": 0}, "on_each_pair's_order": {"agree": 1, "disagree": 0, "too_close_to_tell": 2}}}, "barrier_eV": {"count": 3, "mean": {"r²SCAN": 0.4, "PBEsol": 0.43, "RPBE": 0.39}, "r²SCAN's_range": [0.22, 0.51], "r²SCAN's_standard_error": 0.09, "methods'_agreement_beyond_0.05_eV": {"on_each_member's_sign": {"agree": 3, "disagree": 0}, "on_each_pair's_order": {"agree": 2, "disagree": 0, "too_close_to_tell": 1}}}, "activation_over_the_host's_own_atom_eV": {"count": 3, "mean": {"r²SCAN": 0.15, "PBEsol": 0.25, "RPBE": 0.18}, "r²SCAN's_range": [-0.06, 0.29], "r²SCAN's_standard_error": 0.11, "methods'_agreement_beyond_0.05_eV": {"on_each_member's_sign": {"agree": 2, "disagree": 0, "too_close_to_tell": 1}, "on_each_pair's_order": {"agree": 3, "disagree": 0}}}}}, "hops": [{"hop": 1, "cell": 1, "between_sites_of": "Pd", "no_barrier": "The guest hardly rests at its start, as its path rises by under 0.05 eV, on the band or in the single points.", "no_binding": "The pair falls from its start with hardly any barrier, so that is no resting place.", "substitution_energy_eV": {"r²SCAN": -1.05, "PBEsol": -1.17, "RPBE": -0.99}, "barrier_of_the_host's_own_atom_eV": {"r²SCAN": 0.18, "PBEsol": 0.19, "RPBE": 0.17}, "vacancy's_formation_energy_with_no_guest_eV": {"PBEsol": 1.27, "RPBE": 0.98}, "in_r²SCAN": {"with_no_vacancy": {"distance_from_the_site_Å": 0.3, "neighbours": {"Pd": {"count": 11, "shortest_Å": 2.52, "mean_Å": 2.81}, "Si": {"count": 1, "shortest_Å": 2.6, "mean_Å": 2.6}}, "charge_e": 1.55, "volume_Å³": 9.7, "moment_μB": 0.0}, "at_the_start": {"neighbours": {"Pd": {"count": 11, "shortest_Å": 2.59, "mean_Å": 2.93}, "Si": {"count": 1, "shortest_Å": 2.69, "mean_Å": 2.69}}, "charge_e": 1.56, "volume_Å³": 10.6, "moment_μB": 0.0, "atoms_near": "Pd -0.50 -2.44 -0.71; Pd 0.76 -1.88 1.66; Pd 0.42 2.05 -1.59; Pd -1.34 2.19 0.65; Pd -0.56 -0.40 -2.58; Pd -0.67 0.29 2.57; Si 2.57 -0.79 0.05; Pd 2.25 0.00 -2.16; Pd -2.07 -1.93 1.51; Si -2.03 1.99 -1.66; Pd 2.81 1.74 -0.09; Pd 1.05 2.61 1.88; Pd 2.49 0.21 2.29"}}}, {"hop": 2, "cell": 1, "between_sites_of": "Pd", "barrier_eV": {"r²SCAN": 0.51, "PBEsol": 0.49, "RPBE": 0.51}, "end_over_start_eV": {"r²SCAN": 0.38, "PBEsol": 0.48, "RPBE": 0.37}, "substitution_energy_eV": {"r²SCAN": -1.28, "PBEsol": -1.38, "RPBE": -1.22}, "binding_to_the_vacancy_eV": {"r²SCAN": -0.1, "PBEsol": -0.1, "RPBE": -0.13}, "activation_over_the_host's_own_atom_eV": {"r²SCAN": 0.29, "PBEsol": 0.49, "RPBE": 0.32}, "barrier_of_the_host's_own_atom_eV": {"r²SCAN": 0.32, "PBEsol": 0.11, "RPBE": 0.32}, "vacancy's_formation_energy_with_no_guest_eV": {"r²SCAN": 1.43, "PBEsol": 1.51, "RPBE": 1.29}, "log10_of_the_hop's_rate_per_s": {"100 °C": {"r²SCAN": 6.0, "PBEsol": 6.2, "RPBE": 6.0, "spread": 0.2}, "400 °C": {"r²SCAN": 9.3, "PBEsol": 9.5, "RPBE": 9.3, "spread": 0.2}}, "in_r²SCAN": {"with_no_vacancy": {"distance_from_the_site_Å": 0.2, "neighbours": {"Pd": {"count": 12, "shortest_Å": 2.55, "mean_Å": 2.84}, "Si": {"count": 2, "shortest_Å": 2.82, "mean_Å": 2.92}}, "charge_e": 1.58, "volume_Å³": 9.7, "moment_μB": 0.0}, "at_the_start": {"neighbours": {"Pd": {"count": 11, "shortest_Å": 2.51, "mean_Å": 2.87}, "Si": {"count": 2, "shortest_Å": 2.83, "mean_Å": 2.93}}, "charge_e": 1.58, "volume_Å³": 10.4, "moment_μB": 0.0, "atoms_near": "Pd -0.38 -1.79 1.71; Pd -1.51 2.05 -0.50; Pd 2.50 0.77 0.35; Pd 1.66 -0.31 -2.10; Pd 0.81 0.44 2.57; Si -0.53 0.93 -2.62; Pd 2.14 -1.83 0.28; Pd 1.21 2.25 -1.50; Pd -0.61 -1.82 -2.30; Si 0.21 -3.00 -0.35; Pd 0.87 2.77 1.06; Pd -2.64 -0.10 -1.78; Pd -2.38 -2.30 -0.07; Si -0.69 2.26 2.69"}, "at_the_top": {"neighbours": {"Pd": {"count": 9, "shortest_Å": 2.47, "mean_Å": 2.92}, "Si": {"count": 2, "shortest_Å": 2.77, "mean_Å": 2.85}}, "charge_e": 1.55, "volume_Å³": 11.2, "moment_μB": 0.3, "cell's_moment_μB": 0.4, "moment's_size_in_each_method_μB": {"r²SCAN": 0.3, "PBEsol": 0.0, "RPBE": 0.0}}, "moving_most_across_the_top": "the guest", "at_the_end": {"neighbours": {"Pd": {"count": 10, "shortest_Å": 2.45, "mean_Å": 2.89}, "Si": {"count": 1, "shortest_Å": 2.73, "mean_Å": 2.73}}, "charge_e": 1.57, "volume_Å³": 10.5, "moment_μB": 0.0}, "jump_Å": 2.23, "neighbours_left_behind": 8, "other_atoms_that_moved_over_1_Å": [], "band": [[0.0, 0.0], [0.0, 0.03], [0.2, 0.12], [0.6, 0.35], [1.1, 0.51], [1.5, 0.53], [1.8, 0.53], [2.1, 0.51], [2.2, 0.49], [2.2, 0.48]], "other_bands'_tops_eV": ["0.53"], "moved_with_spin": false, "rise_in_the_cell's_pressure_from_start_to_top_GPa": -0.06, "estimated_change_at_a_relaxed_volume_eV": {"barrier": 0.0}}}, {"hop": 3, "cell": 2, "between_sites_of": "Pd", "barrier_eV": {"r²SCAN": 0.46, "PBEsol": 0.54, "RPBE": 0.44}, "end_over_start_eV": {"r²SCAN": -0.52, "PBEsol": -0.56, "RPBE": -0.48}, "substitution_energy_eV": {"r²SCAN": -0.88, "PBEsol": -0.92, "RPBE": -0.86}, "binding_to_the_vacancy_eV": {"r²SCAN": -0.08, "PBEsol": -0.08, "RPBE": -0.11}, "activation_over_the_host's_own_atom_eV": {"r²SCAN": 0.22, "PBEsol": 0.24, "RPBE": 0.25}, "barrier_of_the_host's_own_atom_eV": {"r²SCAN": 0.32, "PBEsol": 0.37, "RPBE": 0.31}, "vacancy's_formation_energy_with_no_guest_eV": {"r²SCAN": 1.72, "PBEsol": 1.92, "RPBE": 1.55}, "log10_of_the_hop's_rate_per_s": {"100 °C": {"r²SCAN": 6.7, "PBEsol": 5.7, "RPBE": 6.9, "spread": 1.2}, "400 °C": {"r²SCAN": 9.7, "PBEsol": 9.1, "RPBE": 9.8, "spread": 0.7}}, "in_r²SCAN": {"with_no_vacancy": {"distance_from_the_site_Å": 0.2, "neighbours": {"Pd": {"count": 10, "shortest_Å": 2.49, "mean_Å": 2.73}, "Si": {"count": 3, "shortest_Å": 2.74, "mean_Å": 2.82}}, "charge_e": 1.58, "volume_Å³": 9.2, "moment_μB": 0.0}, "at_the_start": {"neighbours": {"Pd": {"count": 9, "shortest_Å": 2.49, "mean_Å": 2.73}, "Si": {"count": 3, "shortest_Å": 2.73, "mean_Å": 2.84}}, "charge_e": 1.58, "volume_Å³": 9.8, "moment_μB": 0.0, "atoms_near": "Pd 0.39 0.57 -2.39; Pd -1.98 -0.49 -1.59; Pd -0.18 -1.19 2.37; Pd 1.98 -1.32 -1.21; Pd 0.57 2.36 1.15; Si 1.70 -1.90 0.99; Pd -1.83 2.04 -0.06; Pd -2.55 -0.75 1.03; Si -1.45 1.08 2.21; Pd 2.47 1.30 -0.68; Si 0.36 2.63 -1.22; Pd 2.22 0.27 2.01; Si -1.64 -2.91 1.23"}, "at_the_top": {"neighbours": {"Pd": {"count": 7, "shortest_Å": 2.38, "mean_Å": 2.71}, "Si": {"count": 2, "shortest_Å": 2.65, "mean_Å": 2.74}}, "charge_e": 1.54, "volume_Å³": 10.7, "moment_μB": 0.0, "atoms_near": "Pd -1.93 0.35 -1.36; Pd 0.60 1.52 -1.91; Pd 2.36 -0.35 -0.92; Si 2.13 -0.79 1.37; Pd -2.27 0.20 1.40; Pd 0.17 -0.19 2.70; Si -1.33 -1.99 1.50; Pd 0.04 -0.98 -2.80; Pd -1.41 2.81 0.17; Si -1.00 1.99 2.46"}, "moving_most_across_the_top": "the guest", "at_the_end": {"neighbours": {"Pd": {"count": 10, "shortest_Å": 2.54, "mean_Å": 2.85}, "Si": {"count": 2, "shortest_Å": 2.8, "mean_Å": 2.89}}, "charge_e": 1.55, "volume_Å³": 10.7, "moment_μB": 0.0}, "jump_Å": 2.82, "neighbours_left_behind": 8, "other_atoms_that_moved_over_1_Å": [], "band": [[0.0, 0.0], [0.3, 0.17], [1.1, 0.52], [1.4, 0.44], [2.0, 0.1], [2.3, -0.16], [2.7, -0.39], [2.8, -0.42]], "moved_with_spin": false, "rise_in_the_cell's_pressure_from_start_to_top_GPa": 0.13, "estimated_change_at_a_relaxed_volume_eV": {"barrier": 0.0}}}, {"hop": 4, "cell": 3, "between_sites_of": "Pd", "barrier_eV": {"r²SCAN": 0.22, "PBEsol": 0.25, "RPBE": 0.21}, "end_over_start_eV": {"r²SCAN": -0.76, "PBEsol": -0.78, "RPBE": -0.68}, "substitution_energy_eV": {"r²SCAN": -0.28, "PBEsol": -0.37, "RPBE": -0.29}, "binding_to_the_vacancy_eV": {"r²SCAN": -0.17, "PBEsol": -0.13, "RPBE": -0.19}, "activation_over_the_host's_own_atom_eV": {"r²SCAN": -0.06, "PBEsol": 0.03, "RPBE": -0.04}, "barrier_of_the_host's_own_atom_eV": {"r²SCAN": 0.45, "PBEsol": 0.36, "RPBE": 0.44}, "vacancy's_formation_energy_with_no_guest_eV": {"r²SCAN": 1.2, "PBEsol": 1.44, "RPBE": 1.07}, "log10_of_the_hop's_rate_per_s": {"100 °C": {"r²SCAN": 9.9, "PBEsol": 9.5, "RPBE": 10.1, "spread": 0.6}, "400 °C": {"r²SCAN": 11.5, "PBEsol": 11.3, "RPBE": 11.6, "spread": 0.3}}, "in_r²SCAN": {"with_no_vacancy": {"distance_from_the_site_Å": 0.2, "neighbours": {"Pd": {"count": 9, "shortest_Å": 2.59, "mean_Å": 2.72}, "Si": {"count": 3, "shortest_Å": 2.67, "mean_Å": 2.71}}, "charge_e": 1.52, "volume_Å³": 9.4, "moment_μB": 0.0}, "at_the_start": {"neighbours": {"Pd": {"count": 9, "shortest_Å": 2.59, "mean_Å": 2.81}, "Si": {"count": 3, "shortest_Å": 2.69, "mean_Å": 2.72}}, "charge_e": 1.53, "volume_Å³": 10.2, "moment_μB": 0.0, "atoms_near": "Pd 2.29 0.59 -1.06; Pd 0.23 2.55 -0.54; Pd -0.14 -1.03 2.46; Si -2.24 -0.22 1.47; Si -0.66 1.14 -2.39; Si 1.91 -1.39 1.38; Pd -2.09 -1.01 -1.45; Pd 1.94 1.17 1.56; Pd 0.47 -0.94 -2.61; Pd -0.83 1.92 1.92; Pd -2.40 1.65 -0.47; Pd 2.34 -2.25 -0.87"}, "at_the_top": {"neighbours": {"Pd": {"count": 9, "shortest_Å": 2.55, "mean_Å": 2.95}, "Si": {"count": 3, "shortest_Å": 2.67, "mean_Å": 2.68}}, "charge_e": 1.49, "volume_Å³": 10.9, "moment_μB": 0.6, "cell's_moment_μB": 0.9, "moment's_size_in_each_method_μB": {"r²SCAN": 0.6, "PBEsol": 0.0, "RPBE": 0.0}, "atoms_near": "Pd -2.03 -0.44 -1.47; Pd 0.10 -0.23 2.56; Si -2.04 0.60 1.63; Si 2.20 -0.53 1.42; Si -0.36 1.83 -1.96; Pd 0.59 -0.29 -2.62; Pd 2.34 1.21 -0.92; Pd 2.45 -1.56 -0.80; Pd -2.01 -1.84 1.57; Pd -2.18 2.26 -0.29; Pd 2.09 1.93 1.70; Pd 0.41 3.30 -0.28; Pd 0.77 -2.79 2.01; Pd -0.71 2.71 2.16"}, "moving_most_across_the_top": "the guest", "at_the_end": {"neighbours": {"Pd": {"count": 10, "shortest_Å": 2.51, "mean_Å": 2.83}, "Si": {"count": 3, "shortest_Å": 2.77, "mean_Å": 2.9}}, "charge_e": 1.57, "volume_Å³": 9.8, "moment_μB": 0.0}, "jump_Å": 2.76, "neighbours_left_behind": 7, "other_atoms_that_moved_over_1_Å": [], "band": [[0.0, 0.0], [0.7, 0.27], [1.3, 0.12], [2.1, -0.46], [2.4, -0.65], [2.7, -0.72], [2.8, -0.74]], "moved_with_spin": false, "rise_in_the_cell's_pressure_from_start_to_top_GPa": -0.12, "estimated_change_at_a_relaxed_volume_eV": {"barrier": 0.0}}}], "run_times": ["r²SCAN relaxations and elastic bands in our DFT code, for a hop into a vacancy, 4 runs (99 atoms): 26 to 36 s each on one H200.", "searches for lower electronic states, and single points in r²SCAN, PBEsol and RPBE, in our DFT code, 4 runs (99 atoms): 2,471 to 2,570 s each on 16 vCPUs (AMD EPYC, Intel Xeon).", "a search for paths on the learned potential PET-MAD-S 1.6, 4 runs (99 atoms): 179 to 698 s each on 4 vCPUs (AMD EPYC, Intel Xeon).", "r²SCAN relaxations and elastic bands in our DFT code, for a hop into a vacancy, 4 runs (99 atoms): 25 to 48 s each on one H100.", "searches for lower electronic states, and single points in r²SCAN, PBEsol and RPBE, in our DFT code, 9 runs (99 to 100 atoms): 33 to 131 s each on one H100.", "r²SCAN relaxations in our DFT code, of a guest on the host's site, 4 runs (100 atoms): 146 to 182 s each on 8 vCPUs (AMD EPYC, Intel Xeon).", "r²SCAN relaxation of an element's crystal in our DFT code, 2 runs (1 to 2 atoms): 9 to 12 s each on 8 vCPUs (AMD EPYC).", "PBEsol relaxation of an element's crystal in our DFT code, 2 runs (1 to 2 atoms): 8 to 9 s each on 8 vCPUs (AMD EPYC).", "RPBE relaxation of an element's crystal in our DFT code, 2 runs (1 to 2 atoms): 8 s each on 8 vCPUs (AMD EPYC).", "searches for lower electronic states, and single points in r²SCAN, PBEsol and RPBE, in our DFT code, 2 runs (100 atoms): 31 to 34 s each on one H200."]}